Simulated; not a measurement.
{"formula": "Pd6Cu5Se", "space_group": "Immm", "property": "relaxed structure and formation energy", "method": {"name": "r²SCAN", "program": "dft", "known_error": "On alloys and other crystals with few anions or none in our tests, it missed measured formation enthalpies by 0.05 eV per atom and volumes by 1.5% on average. Its competing phases and elements may have used any of our builds. Put on one zero, their energies agreed within 0.13 meV per atom in nine of ten, but about one magnetic run in fifty ended in another state."}, "notes": ["A learned potential took the relaxation's first steps, and DFT finished it. No distortion of lower symmetry was looked for, except any that an order of spins or orbitals brings, so the crystal may be unstable against one.", "The hull is built from a list of measured and predicted phases of these elements, in the same method. Most of those were relaxed by a learned potential and then loosely by DFT, which in a few left the potential's cell as it was.", "In our tests the cohesive energies of 22 transition metals missed by 0.4 eV per atom on average, and a compound carries its elements' errors in proportion.", "The states at the Fermi level are averaged over about 0.1 eV.", "A label such as Pd1 counts that element's sites, in the structure's order.", "The formation energy is relative to fcc Pd (ferromagnetic in r²SCAN, unlike the real metal; the moments lower that metal by about 10 meV per Pd atom), fcc Cu and trigonal Se.", "Our list of phases has no other structure of this formula, so none was compared."], "structure": {"cell": {"a": 4.114, "b": 6.481, "c": 12.349}, "sites": [["Pd", "4g", 0, 0.253, 0], ["Pd", "8l", 0, 0.2432, 0.336], ["Cu", "2b", 0, 0.5, 0.5], ["Cu", "4i", 0, 0, 0.1655], ["Cu", "4j", 0.5, 0, 0.3163], ["Se", "2c", 0.5, 0.5, 0]], "relaxed_in": "r²SCAN", "before_relaxation": {"source": "a calculated one from the Alexandria database", "space_group": "Immm", "cell": {"a": 4.241, "b": 6.32, "c": 12.717}, "sites": [["Pd", "4g", 0, 0.2543, 0], ["Pd", "8l", 0, 0.2445, 0.3361], ["Cu", "2b", 0, 0.5, 0.5], ["Cu", "4i", 0, 0, 0.1661], ["Cu", "4j", 0.5, 0, 0.3192], ["Se", "2c", 0.5, 0.5, 0]]}}, "values": {"formation_energy_eV_per_atom": -0.127, "energy_above_hull_meV_per_atom": 41, "cohesive_energy_eV_per_atom": 4.01, "band_gap_eV": 0.0, "states_at_fermi_level_per_eV_per_atom": 0.32, "unenhanced_sommerfeld_coefficient_mJ_per_K2_per_mol_of_atoms": 0.75, "density_g_per_cm3": 10.44, "volume_Å3_per_atom": 13.72, "magnetic_order": "none", "dimensions_of_bonding": 3, "is_polar": false, "nearest_neighbours_Å": {"Pd–Cu": 2.51, "Pd–Se": 2.57}, "neighbours": {"Pd1": "2 Se at 2.61 Å, 6 Cu (2 at 2.62, 2 at 2.63 and 2 at 2.78 Å) and 4 Pd at 2.89 Å", "Pd2": "7 Cu at 2.51 to 2.65 Å, 1 Se at 2.57 Å and 4 Pd (2 at 2.89 and 2 at 2.96 Å)", "Cu1": "8 Pd (4 at 2.62 and 4 at 2.63 Å) and 4 Cu at 2.90 Å", "Cu2": "8 Pd (2 at 2.62, 2 at 2.63 and 4 at 2.65 Å) and 4 Cu (2 at 2.77 and 2 at 2.90 Å)", "Cu3": "8 Pd (2 at 2.51, 4 at 2.60 and 2 at 2.78 Å), 2 Cu at 2.77 Å and 2 Se at 3.06 Å", "Se": "8 Pd (4 at 2.57 and 4 at 2.61 Å) and 4 Cu at 3.06 Å [SePd₈ cube]"}, "lowest_mixture_of_other_formulas": [{"formula": "PdCu", "space_group": "Pm-3m", "share_of_atoms": 0.744, "formation_energy_eV_per_atom": -0.124, "structure_is_from": "the Materials Project"}, {"formula": "Pd17Se15", "space_group": "Pm-3m", "share_of_atoms": 0.178, "formation_energy_eV_per_atom": -0.375, "structure_is_from": "the Materials Project"}, {"formula": "Pd3Cu4", "space_group": "R-3", "share_of_atoms": 0.078, "formation_energy_eV_per_atom": -0.121, "structure_is_from": "Alexandria"}], "energy_above_that_mixture_meV_per_atom": 41}, "notes_on_the_results": {"notes": ["The relaxed crystal is itself among the listed phases, one from Alexandria.", "No lower state came from starting with parallel spins."]}, "run_times": {"relaxation_and_ground_state": ["The learned potential PET-MAD, first guess at the structure, which DFT may not use (12 atoms): 12 s on 4 vCPUs (Intel Xeon).", "r²SCAN single point, 5 runs (12 atoms): from 21 s (72 k-points, spin-polarised) to 45 s (540 k-points) on 4 vCPUs (Intel Xeon), summing to 2.5 min.", "r²SCAN relaxation, 2 runs (12 atoms): 12 s (243 k-points, 3 steps) and 31 s (240 k-points, 7 steps) on 16 vCPUs.", "r²SCAN single point with band energies (12 atoms, 300 k-points, bands at 210 k-points): 26 s on 16 vCPUs (Intel Xeon).", "Together these used 29 vCPU-minutes."]}}